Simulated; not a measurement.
{"formula": "CdZn4Te4S", "space_group": "Imm2", "property": "point defect", "of": {"defect": "F on S's site"}, "method": {"name": "r²SCAN+rVV10 supercell at one k-point, searched from several starting structures in PBEsol, corrected for its size, and set against HSE06's band edges", "program": "VASP 6.6.1, with our DFT code for the band edges and the permittivity, and pydefect 0.10.1 for the correction", "known_error": "Twenty donors' levels were 0.15 eV from measured ones on average, but the seven deeper than 0.1 eV were 0.4 off and the worst 1.4; formation energies were 0.5 eV off for Schottky and Frenkel pairs, nearly all in halides, and a like calculation of neutral oxygen vacancies was 0.8 eV off."}, "notes": ["Charges from +1 to −1 were calculated, in a supercell of 50 atoms whose images lie 10.5 Å apart. There, at one mean-value k-point, away from Γ, VASP relaxed eleven defect structures with PBEsol, and then, with r²SCAN+rVV10, the best at each charge that the defect held. A relaxation stops, often at its first step in the second functional, once it is predicted to gain under 4 meV more in the first or 8 meV in the second, and that gain is counted. One that runs out of steps may have up to 50 meV left. The size correction (after Kumagai and Oba) uses a static permittivity of 10.2 to 10.3 by axis.", "F₂ is taken as no richer than at 1000 K and 1 bar, and all else is at 0 K.", "Only the nearest neighbours are listed, so longer bonds may be left out.", "The remaining notes are on the crystal's structure and ground state.", "The gap in r²SCAN+rVV10 is typically 20 to 30% too narrow, by our tests.", "With spin–orbit coupling a gap in r²SCAN+rVV10 is usually too narrow, so it needn't be nearer the real one than the gap without."], "structure": {"cell": {"a": 4.276, "b": 21.19, "c": 6.039}, "sites": [["Cd", "2a", 0, 0, 0], ["Zn", "4d", 0, 0.2031, 0.0543], ["Zn", "4d", 0, 0.4078, 0.0528], ["Te", "4d", 0, 0.1009, 0.3018], ["Te", "4d", 0, 0.3045, 0.3023], ["S", "2b", 0, 0.5, 0.2638]], "relaxed_in": "r²SCAN+rVV10", "starting_structure": "a calculated one, made by putting other elements into a structure from the Materials Project or the Crystallography Open Database and relaxing it with the learned potential PET-OMat"}, "values": {"host_band_gap_eV": 2.01, "stable_charges": [1, -1], "transition_levels": [{"charges": "+1/-1", "above_valence_band_eV": 1.13, "below_conduction_band_eV": 0.88}], "formation_energy_with_fermi_level_at_valence_band_top_eV": {"+1": 0.28, "0": 1.62, "-1": 2.55}, "formation_energy_with_fermi_level_in_mid_gap_eV": 1.29, "growth_for_these_energies": {"favours_the_defect": "most", "chemical_potentials_from_elements_at_0_K_eV": {"F": -3.91, "S": -1.91}, "in_equilibrium_with": ["the phases into which the crystal would decompose, in its place", "elemental Cd", "solid CdTe from the Materials Project", "solid ZnS from the Materials Project", "solid ZnTe from the Materials Project", "solid ZnF₂ from the Materials Project"]}, "capture_of_a_carrier": {"charge_before": 0, "captures": "electron", "zero_phonon_line_eV": 1.09, "relaxation_energy_eV": 0.68, "mean_phonon_energy_meV": 16, "huang_rhys_factor": 42.8, "classical_barrier_to_nonradiative_capture_eV": 0.06, "emission_peak_if_radiative_eV": null, "emission_width_at_300_K_eV": null}}, "ground_state": {"method": "r²SCAN+rVV10", "program": "our DFT code", "energy_above_hull_meV_per_atom": 28, "magnetic_order": "none"}, "notes_on_the_results": {"notes": ["Aligned by the mean electrostatic potential, HSE06's valence-band top lies 0.26 eV below r²SCAN+rVV10's, and its conduction-band bottom 0.21 eV above r²SCAN+rVV10's, whose gap is 1.54 eV with the supercell's settings. These values leave out spin–orbit coupling, which narrows the ground state's gap by 0.20 eV. Unless it is said below, a deep level stays put while those edges move, so its depth changes by that edge's shift.", "The level (+1/−1) takes more than one electron at once (negative U), and there the charge 0 lies 0.21 eV higher.", "At a charge of +1, it has 2 Zn at 2.03 Å, where S had 2 Zn at 2.33 Å and 2 Cd at 2.57 Å (of which 2 Cd are now 3.36 to 3.44 Å away), and lies 0.5 Å off the site. At a charge of −1, it has 1 Zn at 1.98 Å and 1 Cd at 2.23 Å, where S had 2 Zn at 2.33 Å and 2 Cd at 2.57 Å (of which 1 Cd is now 3.10 Å away and 1 Zn is now 2.58 Å away), and lies 1.2 Å off the site, and one Zn atom has moved 0.7 Å towards the defect's site.", "These energies put the crystal 28 meV per atom above its competing phases of other formulas, which is within the functional's error, so it is taken as level with them, which narrows the chemical potentials' range or fixes them.", "At a charge of 0 the defect can capture an electron from the conduction-band bottom, which frees 1.09 eV. The atoms then move, by 5.4 amu^½ Å in mass-weighted distance, and give 0.68 eV to phonons, so the emission peaks at 0.41 eV. Of that relaxation, 0.06 eV is the correction for the cell's size, mostly for the ions' polarisation beyond it. The motion and its forces are only those within the cell. By the forces that set off that motion, the phonons' mean energy is 16 meV, and so the Huang–Rhys factor is 43. That makes the band 0.25 eV wide at half its height in the cold, and 0.45 eV at 300 K. The two states' parabolas cross 0.06 eV up, which is the classical barrier to capture without light. Any error in HSE06's gap passes into these energies. This capture is at the level (0/−1), 0.93 eV above the valence-band top and 1.09 eV below the conduction-band bottom. That isn't among the levels above, since the state at a charge of 0 misses being stable by 0.21 eV where it comes nearest. In that state, with one unpaired electron and 41% of the atoms' spin on one Cd and one Zn, it has 2 Zn at 2.03 to 2.53 Å and 1 Cd at 2.32 Å, where S had 2 Zn at 2.33 Å and 2 Cd at 2.57 Å (of which 1 Cd is now 2.77 Å away), and lies 0.7 Å off the site. Stiff modes rule the phonons' mean energy, so the Huang–Rhys factor is a lower bound. By these energies so much of what the capture frees goes to phonons that it would hardly give light, so its peak and width are only for information. In our tests in GaN, this method's emission peaks were 0.15 to 0.9 eV too low."]}, "run_times": {"this_property": ["Our DFT code, r²SCAN single point (10 atoms, 36 k-points): 5 s on 4 vCPUs (AMD EPYC 9R45).", "Our DFT code, r²SCAN single point (10 atoms, 200 k-points): 8 s on 16 vCPUs (Intel Xeon).", "Our DFT code, r²SCAN single point with band energies, 3 runs (10 atoms): from 15 s (36 k-points, bands at 4 k-points) to 32 s (36 k-points, bands at 60 k-points) on 4 vCPUs (Intel Xeon), summing to 68 s.", "Our DFT code, HSE06 single point with band energies (10 atoms, 48 k-points, bands at 1 k-point): 57 s on 16 vCPUs (AMD EPYC).", "Our DFT code, r²SCAN DFPT Γ-point phonons, permittivity and Born charges with their ground state (10 atoms, 64 k-points, 432-point k-mesh for the density and further k-points of its own for the field's response): 7 s on one H100 GPU.", "pydefect, finite-size charge corrections, 12 runs: 2 to 3 s each on 4 vCPUs (AMD EPYC), summing to 31 s.", "Its runs, timed or not, include those on the perfect crystal, and any on an element, but not those behind its hull of competing phases."]}}